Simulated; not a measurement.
{"formula": "Fe2RhPt", "space_group": "P4/mmm", "property": "optical response and colour of a metal", "method": {"name": "r²SCAN", "program": "dft", "known_error": "In our tests on 21 metals, its reflectance near 633 nm missed the measured one by 4 percentage points in the median, but by 19 to 28 in copper, TiN and AuAl₂, and in an earlier test by 38 in VN."}, "notes": ["The spectrum is that of independent particles, without local fields or spin–orbit coupling. The free electrons' damping isn't calculated, but taken as 0.1 eV. The transitions between bands are smeared by 0.1 eV, and their lifetimes, which would smooth peaks and dips, are left out.", "A reflectance is a flat surface's at normal incidence, and the colour is that of its mirror reflection in daylight. They and ε are means over polarisations. The film is free-standing and has that mean ε, and the sunlight is AM1.5G. The sphere is far smaller than the wavelength, and a value for a range is a mean over photon energy.", "These are the figures of the magnetic order that is given, and can change much with that order. The plasma energy and colour can be far off if the moments are false.", "The lowest plasmon is taken as the first energy at which ε₁ rises through zero with an ε₂ under 2, or under 5 if that zero is sharp. The strongest peak of energy loss can lie far higher. Over 8 eV ε₁ often grazes zero, so the plasmon can be many eV wide, and another zero could have counted. Its energy hasn't been tested against measurement.", "The remaining notes are on the crystal's structure and ground state.", "r²SCAN puts the magnetic metals Cr, Fe and Co too low in energy beside many of their compounds, so one that has been made can seem unstable, most of all where that element is among its competing phases.", "r²SCAN can give a metal moments that are too large, or that the real one lacks, and can choose the wrong order."], "structure": {"cell": {"a": 2.791, "c": 6.952}, "sites": [["Fe", "2g", 0, 0, 0.2411], ["Rh", "1c", 0.5, 0.5, 0], ["Pt", "1d", 0.5, 0.5, 0.5]], "relaxed_in": "r²SCAN", "starting_structure": "a calculated one from the Alexandria database"}, "values": {"unscreened_plasma_energy_of_free_electrons_eV": 4.28, "least_unscreened_plasma_energy_over_polarisations_eV": 3.27, "polarisation_of_plasmon_and_onset": "along c", "lowest_plasmon_eV": 22.87, "interband_onset_eV": null, "reflectance_percent": {"450 nm": 68, "550 nm": 68, "633 nm": 65, "650 nm": 66}, "permittivity_at_633_nm": {"ε1": 3.3, "ε2": 44}, "interband_ε2": {"0.5 eV": 21, "0.75 eV": 30, "1 eV": 43, "1.25 eV": 47, "1.5 eV": 46, "2 eV": 44, "3 eV": 20, "5 eV": 6.2}, "colour_CIELAB": {"L*": 86, "a*": -1, "b*": 0, "C*": 1}, "sunlight_absorbed_by_an_opaque_piece_percent": 35, "daylight_through_a_10_nm_film_percent": 9, "width_of_hyperbolic_range_eV": 0.02, "absorption_of_a_small_sphere_in_water_um2_per_um3": {"400 to 700 nm": 8.0, "700 to 1350 nm": 2.7}, "mean_interband_ε2_from_800_to_2500_nm": 39}, "ground_state": {"method": "r²SCAN", "program": "dft", "energy_above_hull_meV_per_atom": 31, "magnetic_order": "antiferromagnetic"}, "notes_on_the_results": {"notes": ["The free electrons' plasma energy is 4.28 eV (3.3 across c and 5.8 along c). The plasmon is given for light polarised along c, where the crystal conducts best. That polarisation's ε₁ first rises through zero at 1.03 eV, but with an ε₂ of 37 that is too damped to count as a plasmon. The lowest zero that is sharp, or has little loss, is the plasmon at 22.87 eV.", "Up to 8 eV, the mean ε₂ of the transitions between bands has a local peak of 49 at 1.7 eV. For light polarised along c, the ε₂ of the transitions between bands is already over 1 at 0.3 eV, the lowest energy that is looked at, so no onset is given. A clear window, in which it stays under 1 just above the plasmon, is looked for only where the plasmon lies under 5 eV.", "At 633 nm, by axis, ε is −4.4 + 40i across c and 19 + 52i along c.", "The absorption of a small sphere of it in water has no strong, clear peak between 0.5 and 5 eV, but rises to 84 μm² per μm³ by 5 eV. The sphere's plasmon needs ε₁ near −3.5 and a small ε₂.", "From 0.45 eV to 1.02 eV, ε₁ is negative for one polarisation and positive for another, and that is the widest of several such stretches. But to count as hyperbolic it has to be larger in size than ε₂ in both, and no such range is 0.05 eV wide. Within that stretch it comes nearest at 0.64 eV, where ε is 33 + 31i across c and −32 + 29i along c."]}, "run_times": {"this_property": ["r²SCAN single point with independent-particle optics (8 atoms, 810 k-points, 405-point k-mesh for the optics, 143 bands, k·p interpolation between the k-points, spin-polarised): 3.1 min on 4 vCPUs (Intel Xeon)."]}}